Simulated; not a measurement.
{"formula": "FeSi4P4", "space_group": "P1", "property": "surface energy and band edges", "of": {"face": "(0 1 0)", "terminations": ["Si, with P at 0.22 Å beneath it as cut", "P, with Si at 0.32 Å beneath it as cut"]}, "method": {"name": "r²SCAN on a slab, with HSE06 for the band edges that are marked so", "program": "dft", "known_error": "We haven't tested such a face's values against measurement."}, "notes": ["The surface stress is rough: in our test on one face of a metal, it went from 0.8 to 1.9 N/m with the mesh and the thickness.", "The cut breaks 14.6 Si–P (2.25 to 2.33 Å) bonds per nm², for the two new faces together.", "The slab's two sides differ, so its energy and stress are their means, and any pair of numbers is in the order of the terminations.", "The slab is bare and stoichiometric. A learned potential (PET-OMat) chose its cut and starting positions, from which r²SCAN relaxed it, with its middle held. A reconstruction may have been missed.", "The remaining notes are on the crystal's structure and ground state.", "The gap in r²SCAN is typically 20 to 30% too narrow, by our tests."], "caution": "Some of these results are doubtful; see the notes after them.", "values": {"mean_surface_energy_J_per_m2": 1.56, "ionisation_energy_eV": null, "electron_affinity_eV": null, "mean_tensile_surface_stress_averaged_over_directions_N_per_m": 3.1, "outer_atoms_move_out_from_slab_middle_A": [{"Si": -0.44}, {"P": 0.1}]}, "structure": {"cell": {"a": 4.873, "b": 5.545, "c": 6.06, "alpha": 85.34, "beta": 68.37, "gamma": 70.39}, "sites": [["Fe", "1a", 0, 0, 0], ["Si", "1a", 0.2385, 0.3382, 0.431], ["Si", "1a", 0.3458, 0.5999, 0.8853], ["Si", "1a", 0.681, 0.7771, 0.2165], ["Si", "1a", 0.8473, 0.9715, 0.6973], ["P", "1a", 0.1568, 0.0112, 0.3092], ["P", "1a", 0.3296, 0.2194, 0.7686], ["P", "1a", 0.6341, 0.3998, 0.1177], ["P", "1a", 0.7637, 0.6423, 0.5646]], "relaxed_in": "r²SCAN", "starting_structure": "a calculated one from the Materials Project", "slab": {"atoms": 36, "thickness_A": 20.9, "surface_cell": {"a": 4.87, "b": 6.06, "gamma": 111.6}}}, "ground_state": {"method": "r²SCAN", "program": "dft", "energy_above_hull_meV_per_atom": 0, "magnetic_order": "none"}, "notes_on_the_results": {"notes": ["Once relaxed, the slab seems to have an electric field inside, which tilts its levels from one face to the other. So its levels are unreliable, and aren't given as values.", "Relaxing forms new P–P bonds of 2.41 Å.", "It moves Si atoms by up to 1.0 Å, so the values are of a face that has rearranged, and may no longer end as it was cut.", "The slab has no gap, because its faces have states of their own or charge passes between them. Moments or a larger reconstruction could open a gap and lower the energy."]}, "run_times": {"this_property": ["The learned potential PET-OMat, first guess at the structure, which DFT may not use (9 atoms): 8 s on 4 vCPUs (AMD EPYC).", "The learned potential PET-OMat, screening and relaxations of candidate slabs, 4 runs (at most 128 atoms): from 67 s (1 face) to 7.2 min (16 faces) on 16 vCPUs (AMD EPYC), summing to 11 min.", "r²SCAN single point, 29 runs: from 14 s (27 atoms, 20 k-points, cell with vacuum) to 4.6 min (90 atoms, 49 k-points, cell with vacuum) on 16 vCPUs (AMD EPYC), summing to 38 min.", "r²SCAN single point, 8 runs: from 11 s (9 atoms, 100 k-points) to 24 s (27 atoms, 9 k-points, cell with vacuum) on 4 vCPUs, summing to 2.3 min.", "r²SCAN relaxation in a fixed cell, 11 runs (cell with vacuum): from 15 s (27 atoms, 9 k-points, 6 steps) to 3.2 min (72 atoms, 32 k-points, 7 steps) on 16 vCPUs (AMD EPYC), summing to 11 min.", "HSE06 single point with band energies (9 atoms, 120 k-points, bands at 8 k-points): 27 s on 16 vCPUs (AMD EPYC).", "r²SCAN single point with band energies, 2 runs (9 atoms, bands at 1 k-point): 12 s (60 k-points) and 19 s (120 k-points) on 4 vCPUs (Intel Xeon).", "r²SCAN single point with band energies (45 atoms, 30 k-points, bands at 29 k-points, cell with vacuum): 57 s on 16 vCPUs (AMD EPYC).", "HSE06 single point, 4 runs (cell with vacuum): from 4.3 min (27 atoms, 9 k-points) to 44 min (54 atoms, 10 k-points) on 16 vCPUs (AMD EPYC), summing to 77 min.", "Together these used 37 vCPU-hours.", "These runs were for 6 cuts of its faces together."]}}